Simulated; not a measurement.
{"property": "capture of carriers at a defect's level", "host": "Hf₀.₅Zr₀.₅O₂ in hafnia's polar orthorhombic form, with Hf and Zr in alternate (001) planes", "formula": "HfZrO4", "space_group": "Pc", "defect": "Ga on a site of Hf next to Y on a site of Zr", "symbol": "Ga_Hf–Y_Zr", "level": "(-1/-2)", "series": ["Capture at the levels of Ga_Hf–Y_Zr in Hf₀.₅Zr₀.₅O₂ in hafnia's polar orthorhombic form, with Hf and Zr in alternate (001) planes", "Capture at the (-1/-2) level of Ga_Hf in Hf₀.₅Zr₀.₅O₂ in hafnia's polar orthorhombic form, with Hf and Zr in alternate (001) planes, alone and with a neighbouring defect", "Capture at the (-1/-2) level of Y_Zr in Hf₀.₅Zr₀.₅O₂ in hafnia's polar orthorhombic form, with Hf and Zr in alternate (001) planes, alone and with a neighbouring defect"], "method": "Every value is calculated by DFT, and not measured, in our plane-wave PAW DFT code. Each is under its method's name: the screened hybrid HSE06; DD-r²SCAN, which is r²SCAN with a share of 1/ε∞ = 0.205 of unscreened exact exchange; the middle-range hybrid HISS; or plain r²SCAN, whose gap is too narrow. The cell has 144 sites, on r²SCAN's lattice, with one mean-value k-point and smooth cutoffs centred on 510 eV (HSE06 and HISS) and 540 eV (DD-r²SCAN and r²SCAN). Each charge's start came from a search of many sites, shapes and spins in r²SCAN and HSE06, on an earlier build. HSE06 relaxed those starts. To find two states that a downhill path joins, one charge's structure is then given the other charge and relaxed. Each method relaxed both states at those spins, and followed each along the line through the minima, with closed shells kept unpolarised. Lower electronic states were searched for at both minima's structures, and not at the other points. The points take a looser SCF tolerance than the default, which moved a test's energy by under 0.2 meV. Where the carrier leaves its orbital on the defect, the difference of the two curves is extended as a straight line. Levels have Kumagai and Oba's correction (Phys. Rev. B 89, 195205), and count from that method's own band edges. The ions beyond the cell are added, as a second vibration that a point charge displaces, to the relaxation energies, Huang–Rhys factors, light, barriers and cross-sections. Cross-sections follow Alkauskas, Yan and Van de Walle (Phys. Rev. B 90, 075202), on each method's anharmonic curves. All take HSE06's electron–phonon coupling with the bands within 26 meV of the edge, uncorrected for the cell's charge, and a point charge's Sommerfeld factor at HSE06's harmonic mean mass. That analysis is by our own code. There is no spin–orbit coupling, dispersion term, vibrational entropy or narrowing of the gap by vibrations.", "lab_check": {"result": "This kind missed most of the marks that were set before it was compared with measurements. Only its levels passed. The figures are HSE06's, mostly for Si, Ge and GaN, and no gate oxide or silicon nitride was checked.", "levels": "Passed in HSE06 and DD-r²SCAN, and missed in the other two. 55 of 57 were found, and missed by 0.13 eV on average (10% of the gap), and by up to 0.67. DD-r²SCAN's missed by 0.13, HISS's by 0.18 and r²SCAN's by 0.28. Differences within a host missed by 0.14 eV, which is 90% of their mean size, though those over 0.2 eV had the right sign in 93% of pairs. The only three in oxides (Ga₂O₃ and ZnO) were all about 0.4 eV too shallow (34 to 71% of their depth). HSE06's gaps of GaN and AlN are 8% too narrow, and the other hybrids' 5 to 16% too wide. Oxides' gaps may be further off.", "relaxation_energies": "Missed. 20 were too large by 0.17 eV on average (53% of the measured mean), as an offset and not a factor, and the other hybrids' were larger still. In GaN about 0.07 eV of that comes from how the measured ones are defined. Changes within a host were good to 28%, and those over 0.1 eV had the right sign in 96% of pairs. Ten phonon energies were 37% too low, largely as they leave out the ions beyond the cell.", "light": "Missed. All 16 energies were too low, by 0.45 eV on average (17%; DD-r²SCAN's missed by 12% and HISS's by 11%) and by up to 1.3 in ZnO, though changes over 0.2 eV within a host all had the right sign. Ten widths in GaN were within 11% on average, but their order was unreliable.", "cross_sections": "Missed badly. 30 of 44 got a value. The 16 that release under three times their relaxation energy were off by a median factor of 10, and by up to 10⁵. The other 14 were off by a median factor of about 6,000, and by up to 10¹⁰ or more, nearly all too low, as were all 7 at attractive centres.", "barriers": "Missed. The cross-sections' own had a value for only 11, which missed by 0.02 eV on average, or as much as their size. Of the 16 classical barriers on the curves, 8 were under 0.1 eV, and the rest were 0.12 to 2.3 eV. So a high barrier or a small cross-section here doesn't show that the real capture is slow."}, "known_error": "A random sample, of 69 levels of 25 defects, was repeated in HSE06 in a cell about twice as large, at one k-point. In gaps over 2 eV the levels moved by 0.3% of the gap on average, the relaxation energies by 1.5% of their mean and the barriers by 5% of theirs. In narrower gaps those were 1.3%, 7% and 27%, the last mostly in a few cases. Cross-sections typically moved under twofold, but at worst by over 10⁵ (in Ge). By the later, fuller set of those repeats, about one in nine distances between the minima, and one in seven Huang–Rhys factors, moved by 10% or more. Searching 26 crossings in all coordinates changed their barriers by about 20% of their mean, and lowered 5 by over 0.1 eV. In a small cell, VASP's HSE06 repeated 172 sums of the two relaxation energies to 0.3% of their mean in the wider gaps, and to 0.5% in the narrower. In one more it ended in another electronic state, and was 55% higher. A barrier that rests on an extended curve is rough. Searching 61 defects again, with three times the random moves, found a lower state at 7 of their 183 stable charges (4%).", "definitions": "Q is the mass-weighted distance along the straight line from the higher charge's minimum (x = 0) to the lower's (x = 1). A charge's relaxation energy is its energy at the other's structure above its own minimum. Its phonon energy is from the cell's curvature along Q about that minimum, and its Huang–Rhys factor counts the phonons in its relaxation. A barrier on the curves is the least classical energy at which the two states meet, with the carrier at its band's edge. Tunnelling or a crossing off the line can make a real activation energy far lower, and a repulsive centre's field adds to it. Marcus's is (released − λ)²/4λ, for the mean relaxation energy λ, where the two are within twofold. A capture is inverted if it releases more than the final charge's relaxation energy. Light's energies are vertical ones, between the level and that band's edge. They're given where they lie in the gap and both charges keep the carrier on the defect, and don't show that it glows. A width is at half height, for a Gaussian. It takes one vibration along the line for all those in the cell, and so is narrower than they would give wherever soft and stiff ones both take part. A cross-section is for direct capture by many phonons alone, into one final structure, and is the coefficient over √(3kT/m), with the density-of-states mass. It leaves out capture through excited or hydrogen-like states, other vibrations, Auger capture and light, so a real one can be far larger. The carrier is taken to be in its band, though many oxides trap holes by themselves. A host's atom between the sites, with an empty site beside it, has sometimes just swung aside by about 1 Å, with its bonds whole. A small v is a vacancy.", "notes_with_values_in_HSE06_unless_they_name_another_method": ["In this host HSE06 traps a hole with no defect, about 0.35 eV from its band's edge. So a defect binds one only by as much as its level is deeper than that.", "Some of these results are doubtful; see the notes after them."], "band_gap_eV": {"HSE06": 5.62, "DD-r²SCAN": 6.33, "HISS": 6.49, "r²SCAN": 4.47}, "level_above_valence_band_eV": {"HSE06": 1.11, "DD-r²SCAN": 1.54, "HISS": 1.67, "r²SCAN": 0.45}, "distance_between_the_minima_u½Å": {"HSE06": 3.06, "DD-r²SCAN": 3.16, "HISS": 3.29, "r²SCAN": 2.61}, "longest_move_of_an_atom_Å": {"HSE06": 0.19, "DD-r²SCAN": 0.2, "HISS": 0.23, "r²SCAN": 0.16}, "part_of_each_relaxation_energy_from_ions_beyond_the_cell_eV": 0.29, "states": [{"charge": -1, "net_spin_μB": 1, "structure_in_HSE06": "One Ga lies on a 7-fold site of Hf, with 6 O at 1.98 to 2.06 Å. One Y lies on a 7-fold site of Zr, with 8 O at 2.13 to 3.05 Å. Those two atoms are 3.89 Å apart.", "relaxation_is_a_rough_one_from_an_extended_curve_in": "HSE06 and r²SCAN", "relaxation_energy_eV": {"HSE06": 1.19, "DD-r²SCAN": 1.27, "HISS": 1.47, "r²SCAN": 0.86}, "phonon_energy_meV": {"HSE06": 29, "DD-r²SCAN": 30, "HISS": 30, "r²SCAN": 27}, "Huang_Rhys_factor": {"HSE06": 34.0, "DD-r²SCAN": 37.0, "HISS": 43.0, "r²SCAN": 24.0}}, {"charge": -2, "net_spin_μB": 0, "structure_in_HSE06": "One Ga lies on a 7-fold site of Hf, with 6 O at 1.90 to 2.21 Å. One Y lies on a 7-fold site of Zr, with 8 O at 2.14 to 3.03 Å. Those two atoms are 3.64 Å apart.", "relaxation_energy_eV": {"HSE06": 1.4, "DD-r²SCAN": 1.46, "HISS": 1.55, "r²SCAN": 1.16}, "phonon_energy_meV": {"HSE06": 33, "DD-r²SCAN": 33, "HISS": 33, "r²SCAN": 34}, "Huang_Rhys_factor": {"HSE06": 37.0, "DD-r²SCAN": 39.0, "HISS": 41.0, "r²SCAN": 29.0}}], "electron_capture": {"reaction": "Ga_Hf–Y_Zr(-1) + e⁻ → Ga_Hf–Y_Zr(-2)", "centre": "repulsive", "energy_released_eV": {"HSE06": 4.51, "DD-r²SCAN": 4.8, "HISS": 4.82, "r²SCAN": 4.02}, "Marcus's_barrier_eV": {"HSE06": 2.0, "DD-r²SCAN": 2.16, "HISS": 1.83, "r²SCAN": 2.24}, "emitted_light_eV": {"HSE06": 3.11, "DD-r²SCAN": 3.33, "HISS": 3.28, "r²SCAN": 2.86}, "its_width_at_0_K_eV": {"HSE06": 0.57, "DD-r²SCAN": 0.57, "HISS": 0.58, "r²SCAN": 0.55}, "absorbed_light_that_frees_the_carrier_eV": {"DD-r²SCAN": 6.06, "HISS": 6.29}, "doubts_on_the_cross_section": "In HSE06 the capture releases over three times its relaxation energy, where one vibration gives far too little, and other routes usually take over.", "direct_multiphonon_cross_section_at_300_K_cm²": {"HSE06": "under 1e-24", "DD-r²SCAN": "under 1e-24", "HISS": "under 1e-24", "r²SCAN": "under 1e-24"}, "in_HSE06": {"coupling_eV_per_u½Å": 0.0055, "coupling_taken_at": "Ga_Hf–Y_Zr(-1)", "Sommerfeld_factor_at_300_K": 0.015}}, "hole_capture": {"reaction": "Ga_Hf–Y_Zr(-2) + h⁺ → Ga_Hf–Y_Zr(-1)", "centre": "attractive", "energy_released_eV": {"HSE06": 1.11, "DD-r²SCAN": 1.54, "HISS": 1.67, "r²SCAN": 0.45}, "barrier_rests_on_an_extended_curve_in": "HSE06, DD-r²SCAN, HISS and r²SCAN", "barrier_on_the_curves_eV": {"HSE06": 0.0, "DD-r²SCAN": 0.01, "HISS": 0.01, "r²SCAN": 0.06}, "Marcus's_barrier_eV": {"HSE06": 0.01, "DD-r²SCAN": 0.01, "HISS": 0.0, "r²SCAN": 0.08}, "emitted_light_eV": {"DD-r²SCAN": 0.27, "HISS": 0.21}, "absorbed_light_that_frees_the_carrier_eV": {"HSE06": 2.51, "DD-r²SCAN": 3.0, "HISS": 3.22, "r²SCAN": 1.61}, "doubts_on_the_cross_section": "A value over 1.7e-14 cm² passes what s-wave scattering allows at 300 K, so it only shows that the capture is very fast.", "direct_multiphonon_cross_section_at_300_K_cm²": {"HSE06": 5.4e-13, "DD-r²SCAN": 4.6e-13, "HISS": 5.1e-13, "r²SCAN": 6.3e-14}, "its_range_among_the_hybrids_in_decades": 0.1, "in_HSE06": {"coupling_eV_per_u½Å": 0.033, "coupling_taken_at": "Ga_Hf–Y_Zr(-1)", "Sommerfeld_factor_at_300_K": 18.0, "coefficient_at_300_K_cm³_per_s": 4e-06, "cross_section_cm²": {"150 K": 1.2e-12, "450 K": 3.1e-13}, "its_activation_energy_near_300_K_eV": -0.03}}, "agreement_between_methods": {"the_level_lies": {"in the gap's lower half": "HSE06, DD-r²SCAN, HISS and r²SCAN"}, "the_lower_barrier_on_the_curves_is": {"the hole's": "HSE06, DD-r²SCAN, HISS and r²SCAN"}, "the_electron's_capture_is": {"inverted": "HSE06, DD-r²SCAN, HISS and r²SCAN"}, "the_hole's_capture_is": {"not inverted": "HSE06 and r²SCAN", "inverted": "DD-r²SCAN and HISS"}, "range_of_λ_among_the_hybrids_as_percent_of_its_mean": 15}, "atoms_in_HSE06": {"orbital_that_takes_the_carrier": "By Löwdin's projections at x = 0.5 and one k-point, which can make like atoms differ, it has 65% on O3 (mostly p), 11% on O13 (mostly p) and 8% on O5 (mostly p), and 4% on the half of the atoms that is furthest from the defect.", "bonds_and_near_distances_that_change_most_Å_from_-1_to_-2": ["O3–Hf1 2.297 → 2.069", "O4–Ga1 2.043 → 2.212", "O3–Y1 2.422 → 2.277", "O13–Hf2 2.232 → 2.125", "Hf1–O15 2.052 → 2.150", "O14–Hf1 2.255 → 2.349"], "columns": "atom | place at x = 0, in Å from the defect's middle | move to x = 1, in Å | moments at x = 0 and 1, in μB | Bader charges likewise", "nearest_atoms": ["Y1 | -0.23 1.35 -1.38 | -0.01 -0.04 0.09 | 0.01 0.00 | 2.27 2.27", "O1 | 0.58 -0.31 3.03 | 0.01 0.00 0.01 | 0.01 0.00 | -1.35 -1.36", "O2 | -1.25 -2.29 2.33 | -0.02 0.03 -0.01 | 0.00 0.00 | -1.36 -1.36", "O3 | -0.90 0.07 0.56 | 0.01 0.16 0.04 | 0.76 0.00 | -0.87 -1.38", "O4 | 1.35 -2.66 2.48 | -0.01 0.00 -0.01 | 0.00 0.00 | -1.37 -1.37", "O5 | 1.65 -0.22 0.43 | 0.09 -0.01 -0.01 | 0.07 0.00 | -1.34 -1.37", "O6 | 1.02 -2.62 -0.03 | -0.02 0.03 -0.01 | 0.00 0.00 | -1.38 -1.38", "O7 | 0.65 -0.40 -2.22 | 0.01 0.01 -0.01 | 0.00 0.00 | -1.38 -1.38", "O8 | 1.15 2.46 -0.04 | 0.02 0.01 0.00 | 0.00 0.00 | -1.40 -1.40", "O9 | -2.09 0.32 -2.17 | -0.01 0.00 0.01 | 0.01 0.00 | -1.37 -1.38", "O10 | -1.39 2.82 -2.68 | 0.00 -0.02 0.01 | 0.00 0.00 | -1.41 -1.41", "O11 | -1.56 2.69 -0.03 | 0.00 0.06 0.00 | 0.00 0.00 | -1.40 -1.40", "O12 | 1.37 2.46 -2.68 | 0.01 0.00 0.01 | 0.00 0.00 | -1.39 -1.39", "Hf1 | -2.63 1.42 1.24 | 0.09 -0.10 -0.04 | 0.00 0.00 | 2.76 2.76", "O13 | -3.38 -0.29 0.44 | -0.14 -0.01 -0.01 | 0.10 0.00 | -1.33 -1.39", "O14 | -4.19 2.38 -0.08 | 0.00 0.01 -0.03 | 0.00 0.00 | -1.39 -1.39", "Hf2 | -5.22 -1.31 1.18 | -0.02 0.01 -0.01 | 0.00 0.00 | 2.77 2.77", "O15 | -3.97 2.40 2.45 | 0.01 -0.03 -0.02 | 0.00 0.00 | -1.38 -1.39"]}, "curves_in_HSE06": {"columns": "x | Q in u½Å | the cell's energy in eV above its own minimum, of Ga_Hf–Y_Zr(-1) | of Ga_Hf–Y_Zr(-2). Brackets mark a point that the curve leaves out, as one charge's electrons are changing their state there or before it, and a dash one that wasn't obtained.", "points": ["-1.62 | -4.95 | 2.610 | 6.840", "-1.20 | -3.65 | 1.404 | 4.910", "-0.78 | -2.40 | 0.602 | 3.334", "-0.38 | -1.17 | 0.142 | 2.063", "0.00 | 0.00 | 0.000 | 1.118", "0.25 | 0.76 | 0.059 | 0.644", "0.50 | 1.53 | 0.234 | 0.294", "0.75 | 2.29 | 0.512 | 0.075", "1.00 | 3.06 | (0.838) | 0.000", "1.34 | 4.10 | (1.083) | 0.152", "1.67 | 5.12 | – | 0.616", "2.00 | 6.12 | – | 1.417", "2.33 | 7.13 | – | 2.619"]}, "host_crystal": {"primitive_cell_Å": ["0.0000 5.0511 0.0000", "-0.0077 0.0000 5.0781", "5.2654 0.0000 -0.0080"], "supercell_matrix": [[-2, 1, -1], [1, -2, -1], [-1, -2, 1]], "nearest_image_Å": 12.5, "means_over_directions_in_r²SCAN": {"optical_permittivity": 4.88, "static_permittivity": 23.6, "mean_longitudinal_optical_phonon_meV": 83}, "masses_of_one_band_and_valley_in_HSE06": {"electron": {"density_of_states": 1.8, "harmonic_mean": 1.8}, "hole": {"density_of_states": 2.5, "harmonic_mean": 1.7}}}, "notes_on_the_results": {"notes_with_values_in_HSE06_unless_they_name_another_method": ["Ga_Hf–Y_Zr(-1) is never the lowest charge (a negative U), by at least 0.29 eV: 0 and -2 are equal at 1.39 eV from the valence band's edge.", "In the search for starts this pair at -2 lay above its separated parts at every Fermi level, so there it isn't bound, and would last only while they can't move.", "In DD-r²SCAN the carrier changes its orbital on the defect between the minima. The curves keep to one orbital, so barriers beyond that change are less sure."]}, "run_times": ["HSE06 relaxation and search for lower electronic states in our DFT code, 3 runs (144 atoms): 30 to 58 s each on one H100.", "HSE06 in our DFT code: both charges' relaxations, the points of both curves, and the searches for lower electronic states (144 atoms): 224 s on one H100.", "HSE06 relaxation of the perfect supercell, and band edges in the primitive cell, in our DFT code (144 atoms): 24 s on one H200.", "HSE06 electron–phonon couplings with the band edges in our DFT code (144 atoms): 155 s on one H100.", "DD-r²SCAN in our DFT code: both charges' relaxations, the points of both curves, and the searches for lower electronic states (144 atoms): 262 s on one H100.", "DD-r²SCAN relaxation of the perfect supercell, and band edges in the primitive cell, in our DFT code (144 atoms): 24 s on one H200.", "HISS in our DFT code: both charges' relaxations, the points of both curves, and the searches for lower electronic states (144 atoms): 392 s on one H100.", "HISS relaxation of the perfect supercell, and band edges in the primitive cell, in our DFT code (144 atoms): 34 s on one H200.", "r²SCAN in our DFT code: both charges' relaxations, the points of both curves, and the searches for lower electronic states (144 atoms): 1,081 s on 32 vCPUs (AMD EPYC 9755).", "r²SCAN relaxation of the perfect supercell, and band edges in the primitive cell, in our DFT code (144 atoms): 17 s on 32 vCPUs (AMD EPYC)."]}